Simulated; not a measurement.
{"formula": "Zr2MnIr", "space_group": "P4/mmm", "property": "magnetic ground state among collinear orders", "method": {"name": "r²SCAN", "program": "dft", "known_error": "On metals of V to Ni other than oxides and halides in our tests, it told rightly whether a magnet has a net moment or is an antiferromagnet in 82 of 96, made strong magnets' net moments 14% too large on average, and gave moments to 13 of 22 that have no magnetic order. Its competing phases and elements may have used any of our builds. Put on one zero, their energies agreed within 0.13 meV per atom in nine of ten, but about one magnetic run in fifty ended in another state."}, "notes": ["The moments are spins alone, and a site's is that within a sphere whose radius is about 0.4 of its atom's shortest bond.", "The values with spin–orbit coupling rest on a further run, with no atom moved and the spins started along c. All the others leave it out.", "Moments that are too large can reverse the polarisation's sign, as they do in iron.", "In our tests r²SCAN made most magnetic metals' net moments too large, a few by over half. A weak moment can be several times too large, and even a large one may not be real."], "caution": "Some of these results are doubtful; see the notes after them.", "structure": {"cell": {"a": 4.706, "c": 3.227}, "sites": [["Zr", "2e", 0, 0.5, 0.5], ["Mn", "1a", 0, 0, 0], ["Ir", "1c", 0.5, 0.5, 0]], "relaxed_in": "r²SCAN", "starting_structure": "a calculated one from the Alexandria database"}, "values": {"magnetic_order": "ferromagnetic", "kind_of_order_is_decided_in_this_method": true, "net_moment_μB_per_formula_unit": 2.16, "magnetisation_T": 0.35, "site_moments_μB": {"Zr": -0.4, "Mn": 3.2, "Ir": 0.32}, "spin_polarisation_at_fermi_level_percent": -14, "with_spin_orbit": {"sizes_of_spin_moments_μB": {"Zr": 0.39, "Mn": 3.2, "Ir": 0.29}, "net_spin_moment_μB_per_formula_unit": 2.16}, "without_it_on_the_same_k_points": {"sizes_of_spin_moments_μB": {"Zr": 0.4, "Mn": 3.2, "Ir": 0.31}, "net_spin_moment_μB_per_formula_unit": 2.15}, "list_of_orders": [{"order": "parallel spins", "energy_meV_per_magnetic_atom": 0}, {"order": "spins opposed in none of the Mn–Mn pairs at 3.21 Å and all at 4.72 Å", "energy_meV_per_magnetic_atom": 25}, {"order": "spins opposed in none of the Mn–Mn pairs at 3.21 Å and 1/4 at 4.72 Å", "energy_meV_per_magnetic_atom": 55}, {"order": "spins opposed in half of the Mn–Mn pairs at 3.21 Å and none at 4.72 Å", "energy_meV_per_magnetic_atom": 81}, {"order": "spins opposed in all of the Mn–Mn pairs at 3.21 Å and none at 4.72 Å", "energy_meV_per_magnetic_atom": 163}]}, "ground_state": {"method": "r²SCAN", "program": "dft", "energy_above_hull_meV_per_atom": 134}, "notes_on_the_results": {"notes": ["By their coarse meshes of k-points, the list's energies can be several meV off.", "The polarisation is averaged over about 0.1 eV, and is negative since it favours the minority spin.", "The opposed moments on Zr are too small to count in the order's name, and over 0.5 μB they would make it ferrimagnetic.", "This is the lowest state found from 11 collinear starts. The list's distances and energies, per Mn, are from rougher runs with fewer k-points, on the structure relaxed from parallel spins. With the two compared states relaxed and with the full k-points, the best other state lies 21 meV per Mn higher. The list leaves out further states, from +133 up."]}}